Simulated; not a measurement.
{"material": "amorphous Al₅₅Si₄₅ oxynitride with 36% N", "family": "silicate, aluminate and oxynitride glasses", "design": {"Al": 55, "Mg": 0, "Sr": 0, "La": 0, "Y": 0, "Sc": 0, "Ta": 0, "Ti": 0, "nitrogen": 36}, "nominal_atomic_percent": {"Al": 22.34, "Si": 18.28, "O": 38.0, "N": 21.38}, "method": "A learned potential (a NEP fitted to r²SCAN) cooled 16 melts of about 400 atoms from 3758 K at 7 K/ps in LAMMPS. Anions were kept from pairing in the melts, and any percentage of N in the name is of the anions. The densities and neighbours are the potential's, at 300 K, over the 16 that stayed amorphous. The mean coordination counts the anions around a cation, which lie within 2.4 Å of Al and 2.1 Å of Si, or 0.1 Å more for nitrogen. The neighbours are counted in the same way. The rest are means over small cells, which the potential quenched faster. r²SCAN in the DFT code relaxed the atoms without spin, in a cell whose volume the potential had set, and HSE06 was run on the result. A gap lies between a cell's highest filled and lowest empty levels at Γ, so tail and defect states count. The formation energy is from the elements' crystals and O₂ and N₂ molecules, with no correction. The quench is many orders of magnitude faster than any real melt's, and the glass has no hydrogen or pores, so a deposited film may be denser or lighter. This composition may crystallise, unmix or lose nitrogen when it is really melted.", "check_against_measurements": {"summary": "This method's density was compared with 56 measurements on bulk silicate, aluminate and oxynitride glasses, of which 23 were new after the potential's last refit. It was 4% low on average and 11% low at worst, in the only glass with Ta, and a change between two glasses was off by 3.7% (root mean square). Only one glass had Ti, and every one with nitrogen also had Mg, Sr, Sc, Y or La. The number density is the same quantity over the known mean mass, so it has the same errors. No deposited film was compared, and nor was any gap, formation energy or coordination number.", "properties": {"density": {"bar": "met", "least_change_taken_as_resolved": "8%"}, "number density": {"bar": "met", "least_change_taken_as_resolved": "8%"}}}, "density_g_per_cm3": {"mean": 2.824, "standard_error": 0.009}, "atoms_per_nm3": {"mean": 84.054, "standard_error": 0.273}, "mean_coordination": {"mean": 4.147, "standard_error": 0.009}, "formation_energy_ev_per_atom": {"mean": -2.267, "standard_error": 0.009}, "r2scan_gap_ev": {"mean": 3.33, "standard_error": 0.165}, "hse06_gap_ev": {"mean": 4.241, "standard_error": 0.164}, "each_glass_density_g_per_cm3": [2.857, 2.817, 2.834, 2.881, 2.808, 2.781, 2.836, 2.898, 2.798, 2.805, 2.804, 2.84, 2.823, 2.787, 2.86, 2.763], "neighbours": {"Al": {"O": {"number": 2.85, "distance_angstrom": 1.836}, "N": {"number": 1.416, "distance_angstrom": 1.895}}, "Si": {"O": {"number": 1.956, "distance_angstrom": 1.658}, "N": {"number": 2.047, "distance_angstrom": 1.725}}}, "small_cells": {"asked": 6, "relaxed": 6, "with_hse06": 6, "whose_relaxation_ended_early": 0, "with_crystalline_order": 0}, "run_times": ["a learned potential's quench at 7 K/ps in LAMMPS, 4 melts to a run, 4 runs (399 to 401 atoms): 4,814 to 4,957 s each on 4 vCPUs (AMD EPYC).", "a learned potential's quench of 6 small cells in LAMMPS (79 atoms): 323 s on 4 vCPUs (AMD EPYC).", "r²SCAN relaxation, 6 runs (79 to 81 atoms): 31 to 67 s each on 16 vCPUs (AMD EPYC).", "r²SCAN single point, 6 runs (79 to 81 atoms): 5 to 9 s each on 16 vCPUs (AMD EPYC, Intel Xeon).", "HSE06 single point, 6 runs (79 to 81 atoms): 12 to 20 s each on 16 vCPUs (AMD EPYC)."]}